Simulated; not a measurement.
{"formula": "Cu2AuGa", "space_group": "I-4m2", "property": "Bader charges", "method": {"name": "r²SCAN, with Bader's analysis of the density", "program": "our DFT code", "known_error": "In our tests on over 100 crystals, our DFT code's and VASP's mean charges of an element differed by 0.01 e in the median, and by about 0.3 e at most, in perchlorates, where our DFT code's match a calculation with all the electrons."}, "notes": ["A Bader charge is not an oxidation state: in a salt it's usually smaller, and in an alloy it also counts how the atoms share the space.", "Our own script averages the atoms' charges, and gives any maximum of the density on a bond between two like atoms of a non-metal or metalloid to those atoms.", "Electrons between the atoms, as in an electride, count as an atom's unless the density has a maximum there.", "The values leave out spin–orbit coupling."], "structure": {"cell": {"a": 3.784, "c": 7.716}, "sites": [["Cu", "2a", 0, 0, 0], ["Cu", "2c", 0, 0.5, 0.25], ["Au", "2b", 0, 0, 0.5], ["Ga", "2d", 0, 0.5, 0.75]], "relaxed_in": "r²SCAN", "starting_structure": "a calculated one from the Alexandria database"}, "values": {"mean_charges_e": {"Cu": 0.13, "Au": -0.75, "Ga": 0.48}, "mean_basin_volumes_Å3": {"Cu": 11.8, "Au": 19.0, "Ga": 12.7}}, "ground_state": {"method": "r²SCAN", "program": "our DFT code", "energy_above_hull_meV_per_atom": 22, "magnetic_order": "none"}, "notes_on_the_results": {"notes": ["The remaining notes are on the crystal's structure and ground state.", "Another structure of this formula, one from OQMD in space group Pmmn, lies 17 meV per atom below the crystal."]}, "run_times": {"this_property": ["Our DFT code, r²SCAN single point with Bader charges (4 atoms, 3,888 k-points): 37 s on 4 vCPUs (AMD EPYC)."]}}